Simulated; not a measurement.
{"subject": "Diffusion of one Cu adatom on Ta(110) with Zr in a quarter of its top layer", "series": ["Adatoms on Ta(110) with Zr in a quarter of its top layer, in which the adatom changes", "Cu adatoms on Ta(110), with a solute in a quarter of its top layer, in which the solute changes"], "method": {"r²SCAN+rVV10": "Plane-wave PAW in the DFT code, with a cutoff of 450 eV (the middle of a smooth one), 3 × 3 k-points centred on Γ, Gaussian smearing of 0.15 eV extrapolated to zero, and a dipole correction. Sites and saddles were run without spin, unless a test of each found a lower magnetic state. Each site and saddle is converged to 0.03 eV/Å on DFT's own forces, and each saddle's DFT curvature along its path is negative or nearly zero, unless a doubt says otherwise. Forces had an SCF tolerance of 1e-6 eV an atom, which is looser than the default. Each energy had the default, and the program's search for lower electronic states. In a magnetic slab that search keeps the order of the slab's moments.", "PBEsol": "Converged in the same way at its own lattice constant (-0.4%), with a cutoff of 420 eV. Its points began at r²SCAN+rVV10's, and it had no search of its own for other sites or paths.", "RPBE": "Converged in the same way at its own lattice constant (+1.4%), with a cutoff of 420 eV. Its points began at r²SCAN+rVV10's, and it had no search of its own for other sites or paths.", "search": "The learned potential PET-MAD-S v1.6.0 and then PET-OMAD-S v1.0.0, corrected to this case's 17 r²SCAN+rVV10 points, proposed the structures. From 13 unlike places it found 3 sites and traced 5 paths between sites, and 2 exchanges with one surface atom, of which DFT followed the lowest if it came within about 0.6 eV of the hops. Every energy here is DFT's, but which sites a saddle joins, and the stability of each point in other directions, rest on that corrected potential. An exchange that DFT didn't follow can still end far below the adatom's lowest site.", "left_out": "The energies have no zero-point or thermal part, and no spin–orbit coupling. The cell is neutral, and the surface has no defects but those named."}, "known_errors": ["No measurement on a strained, capped, alloyed or partly covered metal was compared. Against 87 measured barriers on flat faces, mostly of metals, r²SCAN+rVV10's median error is 26% (0.08 eV), more often too high than too low, which misses our mark of 20%. Between cases that share an adatom or a substrate and differ by over 0.1 eV, it has the right order in 169 of 186 pairs, with a mean error of 47% of the mean difference. The measurements have errors too, and those of different laboratories sometimes differ severalfold. On the 67 that all three have, the median errors are 25% in r²SCAN+rVV10, 26% in PBEsol and 19% in RPBE.", "Against 26 measured adsorption energies of metal atoms, nearly all on metals, r²SCAN+rVV10's median error is 26% (0.53 eV; always guessing the measured median gives 15%), and it binds too strongly in 21. That misses our mark of 10%.", "A harder search from other starts, begun on another potential, was made for 24 random cases of this sort. It changed none of 31 barriers by over 0.03 eV, and 2 more had a value in only one of the searches. Rearranged structures are only met by chance, and it met one over 0.1 eV below the usual search's lowest in 1 of those cases. In one its lowest site was 1.6 eV (20%) higher.", "In 15 random cases on flat metals, two more layers with a finer k-mesh and more vacuum changed barriers by a mean of 0.01 eV (2% of their mean size) and at most 0.03 eV, and adsorption energies by a mean of 0.04 eV (1% or less of their mean size) and at most 0.14 eV. In 1 case the larger cell gave no barrier. In one more the two cells' lowest sites were unlike structures, 2.8 eV apart.", "In 11 random cases on flat metals, a wider cell changed barriers by a mean of 0.01 eV (3% of their mean size) and at most 0.07 eV, and adsorption energies by a mean of 0.04 eV (1% of their mean size) and at most 0.11 eV. In one more the two cells' lowest sites were unlike structures, 1.1 eV apart."], "meanings": "An adsorption energy is from the clean slab and the free atom, and is negative where the atom binds. A barrier for hopping is the highest saddle on the lowest route that was found from the adatom's lowest site to a copy of it, less that site's energy. A structure counts as rearranged, and not as a site, if an atom of the slab has left its place, or if the adatom lies over 2 Å below where it would touch the slab from above (by covalent radii).", "doubts": ["Some of these results are doubtful; see the notes after them."], "energies_eV": {"barrier for hopping, in the easiest direction": {"r²SCAN+rVV10": 0.698, "PBEsol": 0.692, "RPBE": 0.604}, "adsorption energy": {"r²SCAN+rVV10": -4.216, "PBEsol": -4.097, "RPBE": -3.371}}, "agreement_between_methods": ["The barrier for hopping spans 0.094 eV among these 3 methods, or 14% of their mean size.", "The adsorption energy spans 0.845 eV among these 3 methods, or 22% of their mean size.", "They agree on the sign of each energy that more than one of them gives."], "rates_per_second": {"about": "At 25, 100, 250 and 400 °C, for crossing one copy of that saddle from the site that its barrier counts from, by transition-state theory with no tunnelling or recrossing. Every method takes r²SCAN+rVV10's prefactors, which treat the adatom alone, on a held slab, as a quantum harmonic oscillator. The prefactors haven't been checked against measurements, and an error of 0.1 eV in a barrier changes a rate 49-fold at 25 °C and 5.6-fold at 400 °C.", "hopping, in the easiest direction": {"prefactor": "2.5e12, 2.5e12, 2.5e12, 2.5e12 (from vibrations of 2.4, 3.1 and 5.2 THz at the site, and 2.9 and 5.4 THz across the saddle)", "r²SCAN+rVV10": "3.9e0, 9.3e2, 4.7e5, 1.5e7", "PBEsol": "5.0e0, 1.1e3, 5.3e5, 1.6e7", "RPBE": "1.5e2, 1.7e4, 3.8e6, 7.4e7", "fastest_over_slowest": "39, 19, 8, 5.1"}}, "routes_in_r²SCAN+rVV10": {"barrier for hopping, in the easiest direction": "Routes of this height span the whole plane. On the corrected potential one of them has 4 moves, of 1.9, 0.5, 0.5 and 3.0 Å, and advances by (-5.7, 0.0) Å."}, "sites_and_saddles_in_r²SCAN+rVV10": {"lowest site": {"place": "0.4 Å from a threefold site", "nearest_neighbours_A": "2 Ta at 2.60, 1 Ta at 2.65, 1 Zr at 3.15", "height_over_the_clean_slab's_outermost_atom_A": 1.6, "most_displaced_atom_of_the_slab": "Zr, by 0.10 Å", "adatom's_Bader_charge_e": -0.55, "adatom's_Hirshfeld_moment_muB": 0.0, "change_in_the_work_function_eV": -0.13, "atoms_around_the_adatom_A": "Cu 0.00 0.00 0.00; Ta 1.37 1.14 -1.89; Ta -0.64 -1.67 -1.89; Ta -1.52 1.08 -1.88; Zr 2.20 -1.58 -1.62; Zr 0.28 3.71 -1.56; Zr -3.44 -1.55 -1.57; Ta 0.35 -0.26 -4.11"}, "saddle of the hop": {"energy_over_the_lowest_site_eV": 0.698, "place": "0.4 Å from a short bridge", "nearest_neighbours_A": "1 Ta at 2.45, 1 Zr at 2.68", "height_over_the_clean_slab's_outermost_atom_A": 1.81, "most_displaced_atom_of_the_slab": "Ta, by 0.12 Å", "adatom's_Bader_charge_e": -0.46, "adatom's_Hirshfeld_moment_muB": 0.0, "change_in_the_work_function_eV": -0.16, "adatom's_rough_share_of_the_motion_along_the_path": 0.96, "atoms_around_the_adatom_A": "Cu 0.00 0.00 0.00; Ta -0.36 1.01 -2.20; Zr 0.65 -1.79 -1.89; Ta 2.45 0.88 -2.02; Ta -2.18 -1.75 -2.04; Ta -3.23 0.90 -2.08"}}, "clean_surface": {"work_function_eV": {"r²SCAN+rVV10": 4.65, "PBEsol": 4.61, "RPBE": 4.34}, "top_layer's_d_band_centre_from_the_Fermi_level_eV": {"r²SCAN+rVV10": {"Ta": 1.26, "Zr": 1.73}}, "largest_Hirshfeld_moment_of_an_atom_muB": {"r²SCAN+rVV10": 0.16, "PBEsol": 0.0, "RPBE": 0.0}}, "free_atom": {"moment_muB": {"r²SCAN+rVV10": 1.0, "PBEsol": 1.0, "RPBE": 1.0}}, "notes_on_the_results": {"doubts": ["The clean slab is magnetic in r²SCAN+rVV10 (up to 0.16 μB on an atom), but not in PBEsol and RPBE. That magnetism may be an error of the functional, which its values then carry."]}, "run_times": ["r²SCAN+rVV10 relaxation of a bulk metal in the DFT code (1 atoms): 12 s on 8 vCPUs (AMD EPYC).", "r²SCAN+rVV10 relaxation of a clean slab (64 atoms): 1,816 s on 16 vCPUs (AMD EPYC).", "search for sites and paths on the learned potential PET-MAD-S v1.6.0 (65 atoms): 166 s on 8 vCPUs (Intel Xeon).", "r²SCAN+rVV10 single points that steer the search in the DFT code, 4 runs (65 atoms): 91 to 432 s each on 16 vCPUs (AMD EPYC, Intel Xeon).", "search for sites and paths on the learned potential PET-OMAD-S v1.0.0, corrected to the DFT points so far, 3 runs (65 atoms): 111 to 229 s each on 8 vCPUs (AMD EPYC).", "r²SCAN+rVV10 points that settle a minimum, and its search for lower states, in the DFT code (65 atoms): 2,830 s on 16 vCPUs (Intel Xeon).", "r²SCAN+rVV10 points that settle a saddle, and its search for lower states, in the DFT code (65 atoms): 2,348 s on 16 vCPUs (AMD EPYC).", "r²SCAN+rVV10 single point of a clean slab, with the search for lower states, in the DFT code (64 atoms): 5,531 s on 16 vCPUs (AMD EPYC 9755).", "r²SCAN+rVV10 states of a free atom in the DFT code (1 atoms): 31 s on 8 vCPUs (AMD EPYC).", "r²SCAN+rVV10 single points for the adatom's vibrations in the DFT code, 2 runs (65 atoms): 844 to 956 s each on 16 vCPUs (Intel Xeon).", "PBEsol relaxation of a bulk metal in the DFT code (1 atoms): 8 s on 8 vCPUs (AMD EPYC).", "PBEsol relaxation of a clean slab, 2 runs (64 atoms): 82 to 1,197 s each on 16 vCPUs (AMD EPYC 9755, Intel Xeon).", "PBEsol single point of a clean slab, with the search for lower states, in the DFT code (64 atoms): 969 s on 16 vCPUs (AMD EPYC 9755).", "PBEsol states of a free atom in the DFT code (1 atoms): 11 s on 8 vCPUs (AMD EPYC).", "PBEsol points that settle a minimum, and its search for lower states, in the DFT code (65 atoms): 589 s on 16 vCPUs (Intel Xeon).", "PBEsol points that settle a saddle, and its search for lower states, in the DFT code (65 atoms): 981 s on 16 vCPUs (Intel Xeon).", "RPBE relaxation of a bulk metal in the DFT code (1 atoms): 9 s on 8 vCPUs (AMD EPYC).", "RPBE relaxation of a clean slab, 2 runs (64 atoms): 59 to 1,533 s each on 16 vCPUs (AMD EPYC 9755, Intel Xeon 6975P-C).", "RPBE single point of a clean slab, with the search for lower states, in the DFT code (64 atoms): 1,352 s on 16 vCPUs (AMD EPYC 9755).", "RPBE states of a free atom in the DFT code (1 atoms): 11 s on 8 vCPUs (AMD EPYC).", "RPBE points that settle a minimum, and its search for lower states, in the DFT code (65 atoms): 546 s on 16 vCPUs (AMD EPYC).", "RPBE points that settle a saddle, and its search for lower states, in the DFT code (65 atoms): 870 s on 16 vCPUs (AMD EPYC)."]}